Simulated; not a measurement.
{"formula": "Ca8AuZn2", "space_group": "C2/m", "property": "electric field gradients and quadrupole couplings", "method": {"name": "r²SCAN", "program": "dft", "known_error": "In our tests on 74 crystals, none a known magnet or with a U, 83 quadrupole couplings lay typically 10% from the measured ones, but small ones can be far off, and in four salts with nearly degenerate d orbitals Fe's Mössbauer splittings were mostly 1.6 to 3 times too large."}, "notes": ["The gradients are for atoms at rest. Vzz is the tensor's principal value of largest size. A coupling is the size of eQVzz/h, for the isotope's tabulated quadrupole moment Q (Stone, IAEA, INDC(NDS)-0833, 2021). A site's number counts its element's sites in the structure's order. The gradients are calculated with harder PAW data than usual, which can change the gradients at elements other than Au by about a tenth.", "Spin–orbit coupling is left out, which can move the gradients at and beside Au. In our tests it moved some heavy elements' by next to nothing, and Bi's in Bi₂Se₃ by over half.", "The gradients are those of the magnetic state, whose order, uneven filling of the orbitals or slight distortion can give a site a gradient or an asymmetry that the structure's symmetry forbids. Where it makes a site's atoms differ, the largest is given. An NQR line leaves out the hyperfine field of that order, which would split it."], "caution": "Some of these results are doubtful; see the notes after them.", "structure": {"cell": {"a": 18.845, "b": 5.273, "c": 7.258, "beta": 106.46}, "sites": [["Ca", "4i", 0.093, 0, 0.4374], ["Ca", "4i", 0.1631, 0, 0.9676], ["Ca", "4i", 0.2914, 0, 0.6821], ["Ca", "4i", 0.4678, 0, 0.2042], ["Au", "2a", 0, 0, 0], ["Zn", "4i", 0.3145, 0, 0.2832]], "relaxed_in": "r²SCAN", "starting_structure": "a calculated one from the Alexandria database"}, "values": {"sites": {"Ca1": {"Vzz_1e21_V_per_m2": -1.91, "asymmetry": 0.5, "isotope": "43Ca", "quadrupole_coupling_size_MHz": 1.88, "highest_NQR_line_MHz": 0.393}, "Ca2": {"Vzz_1e21_V_per_m2": -0.99, "asymmetry": 0.15, "isotope": "43Ca", "quadrupole_coupling_size_MHz": 0.979, "highest_NQR_line_MHz": 0.209}, "Ca3": {"Vzz_1e21_V_per_m2": 0.43, "asymmetry": 0.09, "isotope": "43Ca", "quadrupole_coupling_size_MHz": 0.427, "highest_NQR_line_MHz": 0.091}, "Ca4": {"Vzz_1e21_V_per_m2": 1.19, "asymmetry": 0.02, "isotope": "43Ca", "quadrupole_coupling_size_MHz": 1.17, "highest_NQR_line_MHz": 0.251}, "Zn": {"Vzz_1e21_V_per_m2": -2.63, "asymmetry": 0.32, "isotope": "67Zn", "quadrupole_coupling_size_MHz": 7.77, "highest_NQR_line_MHz": 2.29}}}, "ground_state": {"method": "r²SCAN", "program": "dft", "energy_above_hull_meV_per_atom": 41, "magnetic_order": "ferromagnetic", "kind_of_order_is_decided_in_this_method": false}, "notes_on_the_results": {"notes": ["By Löwdin's projections, Au's d orbitals hold 9.68 electrons, and dxy + dx²−y² − (dxz + dyz)/2 − dz² is 0.00, with z along the axis of Vzz. These counts move charge from anions to cations, so they compare only between sites with like neighbours, and to about 0.03 electron. A positive imbalance makes Vzz more positive, but uneven p orbitals, which aren't counted, often outweigh it.", "At Ca1, Ca2, Ca3, Ca4 and Zn, a coarser mesh of k-points may change the gradient by up to a quarter, or by 0.04 × 10²¹ V/m² where it is small.", "Where the asymmetry is near 1, Vzz's sign and axis say little.", "The remaining notes are on the crystal's structure and ground state.", "The magnetic order is undecided, since a rougher run with opposed spins, which are slight within the atomic spheres, ended near or below parallel spins and wasn't followed up. DFT often gives a metal weak moments that the real one lacks, so this one's may not be real."]}, "run_times": {"this_property": ["r²SCAN single point with electric field gradients, 2 runs (11 atoms, spin-polarised, 800 eV cutoff): 85 s (240 k-points) and 4.9 min (576 k-points) on 16 vCPUs (AMD EPYC).", "r²SCAN single point (11 atoms, 240 k-points, spin-polarised): 49 s on 16 vCPUs (AMD EPYC).", "Together these used 1.9 vCPU-hours."]}}